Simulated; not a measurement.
{"formula": "GaCr3Se5", "space_group": "C2/m", "property": "band gap and magnetic moments under pressure", "method": {"name": "r²SCAN, from cells of slightly less and more volume with the shape and atoms relaxed, at 0 K", "program": "dft", "known_error": "In our tests of r²SCAN on nine mostly stiff crystals without moments, the gap's dE/d ln V was on average 1.0 eV from the measured one and its dE/dP 7 meV per GPa, though a soft crystal's error per GPa can be many times that, and those tests say nothing of a magnet's slopes."}, "notes": ["The remaining notes are on the crystal's structure and ground state.", "r²SCAN can choose the wrong magnetic order, or give one to a crystal that really has none."], "caution": "Some of these results are doubtful; see the notes after them.", "structure": {"cell": {"a": 20.248, "b": 3.657, "c": 12.726, "beta": 121.9}, "sites": [["Ga", "4i", 0.2152, 0, 0.2733], ["Cr", "2a", 0, 0, 0], ["Cr", "2c", 0, 0, 0.5], ["Cr", "4i", 0.3363, 0, 0.1131], ["Cr", "4i", 0.4823, 0, 0.7227], ["Se", "4i", 0.0748, 0, 0.8902], ["Se", "4i", 0.0941, 0, 0.4226], ["Se", "4i", 0.2477, 0, 0.8823], ["Se", "4i", 0.4163, 0, 0.8456], ["Se", "4i", 0.4228, 0, 0.3489]], "relaxed_in": "r²SCAN", "starting_structure": "a guess, made by putting other elements into another crystal's structure, and relaxing or resizing it with learned potentials"}, "values": {"gap_slope_with_pressure_meV_per_GPa": 36.2, "gap_slope_with_log_volume_eV": -1.31, "least_direct_gap_slope_with_log_volume_eV": -0.55, "log_moment_slope_with_log_volume": 0.32, "hydrostatic_bulk_modulus_GPa": 36.2}, "ground_state": {"method": "r²SCAN", "program": "dft", "energy_above_hull_meV_per_atom": 90, "band_gap_eV": 0.15, "magnetic_order": "ferromagnetic"}, "notes_on_the_results": {"notes": ["With 1% less and more volume (steps of 0.01 in ln V), and the shape and atoms relaxed, in the same magnetic order, the pressure changes by +0.38 and −0.35 GPa, which is a bulk modulus of 36.2 GPa. Each 1% of volume changes a by 0.48%, b by 0.19% and c by 0.21%, and the angles too.", "The r²SCAN gap changes by +12 meV when squeezed and by −14 meV when stretched, so dE/d ln V is −1.31 eV and dE/dP is 36.2 meV per GPa.", "The least direct gap changes by +5 meV when squeezed and by −6 meV when stretched, so its dE/d ln V is −0.55 eV and its dE/dP is 15.3 meV per GPa.", "The integral of the spin density's size, which is 1.18 μB per atom, changes by −0.32% when squeezed and by +0.32% when stretched, so d ln m/d ln V is 0.32. The net moment doesn't change.", "Its elastic constants didn't settle whether the structure is mechanically stable, and these results are for it with its symmetry kept.", "A slope of under 1 eV in the volume is within the method's error, so even its sign is unsure.", "The remaining notes are on the crystal's structure and ground state.", "Calculated moments can open a gap as narrow as this crystal's in one that is really a metal, as r²SCAN's do in TaSe₂, though a real gap may also be wider."]}, "run_times": {"this_property": ["r²SCAN relaxation in a fixed cell, 7 runs (18 atoms, 120 k-points, spin-polarised): from 37 s (3 steps) to 68 s (5 steps) on 16 vCPUs, summing to 6.0 min.", "r²SCAN single point with band energies, 3 runs (18 atoms, 120 k-points, bands at 141 k-points, spin-polarised): 46 s to 1.9 min each on 16 vCPUs, summing to 3.7 min.", "Together these used 2.6 vCPU-hours."]}}